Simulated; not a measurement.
{"formula": "C16H20CuN14", "space_group": "P-1", "property": "effective masses", "method": {"name": "r²SCAN+rVV10 without spin–orbit coupling or phonons, as the bare bands' conductivity masses, averaged over each edge's carriers at 300 K", "program": "The DFT code and BoltzTraP2 26.3.1"}, "notes": ["A carrier's mass is the harmonic mean over directions.", "The distance to the next band is the least at one k-point, among the states within 0.1 eV of the edge.", "A density-of-states mass is that of one band with both spins which would hold as many carriers.", "The moments are held in their order, which a real crystal may have lost at 300 K. Another order, even of nearly the same energy, can halve or double a heavy mass.", "Values are capped at 50 mₑ. A heavier mass is only rough, and the interpolation's noise can make it far too light.", "Coordinates of k are in the reciprocal axes of the conventional cell.", "The remaining notes are on the crystal's structure and ground state.", "Without a U, the gap in r²SCAN+rVV10 of a compound with moments on an open d shell can be several times too narrow.", "r²SCAN+rVV10 can choose the wrong magnetic order, or give one to a crystal that really has none."], "caution": "Some of these results are doubtful; see the notes after them.", "values": {"electron_mass_mₑ": 32, "electron_masses_by_direction_mₑ": {"at 4° from [101]": 12, "at 15° from [11−1]": "over 50", "at 20° from [1−10]": "over 50"}, "electron_density_of_states_mass_mₑ": 9.2, "effective_density_of_conduction_states_at_300_K_per_cm3": 7e+20, "conduction_bottom_at": "zone-boundary point k = (0.5, 0.5, 0.5)", "distance_to_the_next_conduction_band_of_its_spin_eV": 0.73, "distance_to_the_conduction_bottom_of_the_other_spin_eV": 0.73, "hole_mass_mₑ": 19, "hole_masses_by_direction_mₑ": {"at 14° from c": 8.1, "at 21° from [110]": 38, "at 16° from [1−10]": "over 50"}, "hole_density_of_states_mass_mₑ": 8.2, "effective_density_of_valence_states_at_300_K_per_cm3": 5.8e+20, "valence_top_at": "zone-boundary point k = (0, 0, 0.5)", "distance_to_the_next_valence_band_of_its_spin_eV": 0.24, "distance_to_the_valence_top_of_the_other_spin_eV": 0.15}, "structure": {"cell": {"a": 6.364, "b": 8.331, "c": 9.157, "alpha": 68.68, "beta": 80.16, "gamma": 83.18}, "sites": [["Cu", "1a", 0, 0, 0], ["C", "2i", 0.0378, 0.1808, 0.6776], ["C", "2i", 0.1437, 0.9266, 0.2879], ["C", "2i", 0.1545, 0.6976, 0.8315], ["C", "2i", 0.2514, 0.5915, 0.0847], ["C", "2i", 0.2987, 0.3693, 0.5633], ["C", "2i", 0.2982, 0.2868, 0.7446], ["C", "2i", 0.3724, 0.1224, 0.1308], ["C", "2i", 0.413, 0.0723, 0.305], ["N", "2i", 0.1082, 0.3016, 0.5416], ["N", "2i", 0.1391, 0.1558, 0.797], ["N", "2i", 0.1375, 0.7148, 0.7009], ["N", "2i", 0.1542, 0.7003, 0.9709], ["N", "2i", 0.2022, 0.0131, 0.1389], ["N", "2i", 0.2489, 0.9493, 0.3916], ["N", "2i", 0.3286, 0.5063, 0.1974], ["H", "2i", 0.0584, 0.3233, 0.4356], ["H", "2i", 0.2278, 0.8763, 0.5101], ["H", "2i", 0.2486, 0.3818, 0.8023], ["H", "2i", 0.2837, 0.5097, 0.5225], ["H", "2i", 0.319, 0.2586, 0.082], ["H", "2i", 0.3917, 0.1847, 0.3415], ["H", "2i", 0.4404, 0.3305, 0.495], ["H", "2i", 0.4544, 0.2297, 0.7769], ["H", "2i", 0.4272, 0.9889, 0.6768], ["H", "2i", 0.5154, 0.0995, 0.0545]], "relaxed_in": "r²SCAN+rVV10", "starting_structure": "a measured one from the Crystallography Open Database"}, "ground_state": {"method": "r²SCAN+rVV10", "program": "dft", "energy_above_hull_meV_per_atom": 221, "magnetic_order": "ferromagnetic", "kind_of_order_is_decided_in_this_method": false}, "notes_on_the_results": {"notes": ["Electrons, whose edge lies at the zone-boundary point k = (0.5, 0.5, 0.5): 12.5 mₑ at 4° from [101], 88 at 15° from [11−1] and 460 at 20° from [1−10], with a harmonic mean of 32.2. Their density-of-states mass, that of one band with both spins which would hold as many carriers as all their valleys do, is 9.23 mₑ. At the edge's own wavevector, the next band of its spin lies 1.12 eV higher. Among the states within 0.1 eV of the edge, that vertical distance falls to about 0.73 eV. The other spin's edge lies about 0.73 eV higher.", "Holes, whose edge lies at the zone-boundary point k = (0, 0, 0.5): 8.14 mₑ at 14° from c, 38.3 at 21° from [110] and 97 at 16° from [1−10], with a harmonic mean of 18.9. Their density-of-states mass, that of one band with both spins which would hold as many carriers as all their valleys do, is 8.16 mₑ. At the edge's own wavevector, the next band of its spin lies 0.30 eV lower. Among the states within 0.1 eV of the edge, that vertical distance falls to about 0.24 eV. The other spin's edge lies about 0.15 eV lower.", "HSE06 puts the valence top at zone-boundary point k = (0, 0.5, 0.5), so the holes' masses may differ from these.", "The gap of these bands, 1.82 eV, is well under HSE06's, 3.75, but HSE06 can overstate the gaps of such compounds, so either may be the nearer.", "The remaining notes are on the crystal's structure and ground state.", "Its volume ends 6% smaller than in the measured structure from which it began. The calculation leaves out thermal and zero-point expansion.", "The magnetic order is undecided, since the lowest states are too close to rank with confidence.", "The gap depends on the order: in r²SCAN+rVV10 and on the same k-points, another state, with opposed spins and no net moment, has a gap that is 0.06 eV wider."], "on_the_method": {"known_error": "We have no test on magnets or on crystals of molecules or on bands as narrow as its electrons' and holes', whose masses depend strongly on the functional, and whose real carriers often hop as small polarons."}}, "run_times": {"this_property": ["r²SCAN+rVV10 single point with band energies, 5 runs (51 atoms, 96 k-points, spin-polarised): from 33 s (bands at 1 k-point) to 89 s (bands at 320 k-points) on 16 vCPUs (AMD EPYC), summing to 5.3 min.", "BoltzTraP2, band interpolation and Boltzmann transport (51 atoms, 10 bands, 266 irreducible k-points): 4 s on 4 vCPUs (AMD EPYC).", "Together these used 86 vCPU-minutes."]}}